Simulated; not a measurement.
{"material": "amorphous Hf₀.₇Ge₀.₃O₂ on monolayer MoSe₂", "family": "amorphous insulators on monolayer channels", "design": {"channel": "MoSe2", "host": "Hf", "guest": "Ge", "share": 0.3, "nitrogen": 0}, "what": "one periodic stack of amorphous Hf₀.₇Ge₀.₃O₂ and monolayer MoSe₂, with two interfaces", "formula": "Hf28Mo12Ge12H8O84Se24", "method": "A stack is periodic, with one perfect trigonal prismatic sheet of 12 formula units between the two faces of a film of the insulator. The film was melted and quenched alone by the learned potential PET-MAD, with every mass set to 25 u, and four hydrogens on each face, which extra anions balance (two H₂O in an oxide). Restraints kept it within 21 Å, the anions apart, and each hydrogen on an anion near its face. That potential, with D3's dispersion, laid the sheet on the film and set the stack's height. Then r²SCAN+rVV10 relaxed its atoms for up to about eight steps at Γ, and r²SCAN at one other k-point lined up the sheet and the film's middle by the potentials at their atoms. The insulator's edges are medians over 6 cells of the glass alone, which PET-MAD quenched and r²SCAN relaxed. They are from PBE0 with 1/ε∞ of exact exchange, in one snapshot of PET-MAD's zero-point and 300 K vibrations. The sheet is cut from the 2H crystal, as r²SCAN+rVV10 relaxes that. Its edges are the free sheet's in HSE06, each moved as spin–orbit coupling moves r²SCAN's. The code is our DFT code, but for the crystal, the spin–orbit shifts and the glass's ε∞, which are VASP's.", "check_against_measurements": {"summary": "This method failed its check, against 20 barriers for holes by photoemission on MoS₂ and WS₂ of one or more layers. A change of insulator was 1.31 eV off (root mean square), where 0.5 was allowed and predicting no change gives 1.28. The values were 1.0 eV off, and the worst, one each of TiO₂ and ZnO, 2.5 eV. Three changes of channel on silica were 0.95 eV off, against 0.57. Six conduction edges by internal photoemission were from 0.4 eV too low to 1.4 eV too high. These figures are from before hydrogen was tethered to the anions in the melt. The channel's gap, which the barrier for electrons subtracts, is unchecked, as are the density, the permittivity and the bonds.", "properties": {}}, "caveats": ["The barriers rest on the dipoles of the film's faces, which the potential and the assumed amount of hydrogen set, and the standard errors leave that out. The potential feels no long-range field, and nothing keeps a film unpolarised. So a stack's barriers are for the film's middle, between faces whose own can differ by 2 eV. An insulator that is grown on a sheet may meet it quite differently, and its screening of the sheet's gap isn't included.", "A stack has a gap if r²SCAN gives it over 0.3 eV at its one k-point. The others are averaged in, and the mean is unsound if they are the majority.", "By our own rule, a cell is partly crystallised if its cations' strongest Bragg peak is over half a perfect crystal's. Glassy ones have 0.15 to 0.4 of it, and some lie between.", "The hybrid's gaps of these glasses can miss those of real films by about 2 eV either way. Silica's is 9.9 eV against a measured 8.9 (Afanas'ev and Stesmans, 2000).", "The quick quench leaves defects in some films, such as molecules of water, or silicon with under four anions."], "this_stack": {"electron_barrier_ev": 1.985, "hole_barrier_ev": 2.275, "r2scan_gap_at_one_k_point_ev": 1.998}, "mean_of_all_stacks": {"electron_barrier_ev": 1.415, "hole_barrier_ev": 2.844, "percent_with_a_gap": 100.0}, "partly_crystallised": false, "strongest_bragg_peak_of_the_cations": 0.237, "closest_pair_across_without_hydrogen": {"atoms": "Se–O", "angstrom": 3.1}, "hydrogens_on_no_anion": 0, "oxygens_with_two_or_more_hydrogens": 0, "quench_ps": 14.4, "structure_from_learned_potential": {"lattice_angstrom": [[11.46, 0.0, 0.0], [-5.73, 9.924, 0.0], [0.0, 0.0, 25.094]], "sites_fractional": [["Mo", 0.1787, 0.6689, 0.069], ["Se", 0.8474, 0.3346, 0.0049], ["Se", 0.845, 0.3341, 0.1349], ["Mo", 0.3457, 0.0021, 0.0684], ["Se", 0.0116, 0.6673, 0.0027], ["Se", 0.0123, 0.6702, 0.1345], ["Mo", 0.179, 0.1683, 0.0684], ["Se", 0.8447, 0.8348, 0.0028], ["Se", 0.846, 0.8352, 0.1345], ["Mo", 0.3464, 0.5022, 0.0691], ["Se", 0.0119, 0.1688, 0.0029], ["Se", 0.0129, 0.1674, 0.1351], ["Mo", 0.5121, 0.8347, 0.0689], ["Se", 0.1791, 0.5017, 0.0036], ["Se", 0.1797, 0.5029, 0.1352], ["Mo", 0.5137, 0.3366, 0.0688], ["Se", 0.179, 0.0018, 0.0022], ["Se", 0.1788, 0.0018, 0.1342], ["Mo", 0.6788, 0.6683, 0.069], ["Se", 0.3465, 0.3362, 0.0028], ["Se", 0.346, 0.3342, 0.1339], ["Mo", 0.8453, 0.0014, 0.0688], ["Se", 0.5123, 0.6683, 0.003], ["Se", 0.5124, 0.6686, 0.1351], ["Mo", 0.6786, 0.1673, 0.0692], ["Se", 0.3456, 0.8348, 0.0028], ["Se", 0.3455, 0.836, 0.1346], ["Mo", 0.8457, 0.5022, 0.0693], ["Se", 0.5139, 0.1706, 0.0032], ["Se", 0.5116, 0.1686, 0.1345], ["Mo", 0.0118, 0.8351, 0.0683], ["Se", 0.6803, 0.5028, 0.003], ["Se", 0.6791, 0.5023, 0.1352], ["Mo", 0.0136, 0.3347, 0.0698], ["Se", 0.6784, 0.0014, 0.0029], ["Se", 0.6786, 0.0008, 0.1349], ["Hf", 0.0016, 0.0123, 0.4494], ["O", 0.455, 0.5804, 0.7922], ["O", 0.5481, 0.1298, 0.5981], ["O", 0.6802, 0.6344, 0.3767], ["O", 0.0696, 0.1886, 0.4147], ["O", 0.3966, 0.9852, 0.7697], ["O", 0.9004, 0.9597, 0.5182], ["O", 0.4537, 0.2005, 0.5098], ["O", 0.2715, 0.8379, 0.5439], ["O", 0.9087, 0.4738, 0.5279], ["O", 0.9687, 0.014, 0.7464], ["O", 0.311, 0.117, 0.5879], ["O", 0.3768, 0.5967, 0.3245], ["O", 0.3046, 0.6218, 0.5457], ["O", 0.8543, 0.1618, 0.3504], ["Hf", 0.7243, 0.1417, 0.6089], ["O", 0.1384, 0.4004, 0.3522], ["O", 0.2412, 0.3941, 0.4827], ["Ge", 0.8362, 0.3443, 0.4817], ["O", 0.0857, 0.8814, 0.4615], ["Hf", 0.859, 0.8303, 0.7218], ["O", 0.1281, 0.645, 0.343], ["Hf", 0.8256, 0.0788, 0.7524], ["O", 0.2062, 0.5812, 0.6652], ["Ge", 0.2331, 0.5822, 0.3568], ["Hf", 0.6066, 0.8419, 0.6661], ["Hf", 0.8603, 0.4959, 0.6101], ["O", 0.561, 0.4445, 0.7424], ["O", 0.2072, 0.3588, 0.5999], ["Hf", 0.3687, 0.1231, 0.3352], ["Hf", 0.6263, 0.4191, 0.3886], ["Hf", 0.6035, 0.2909, 0.8644], ["O", 0.4378, 0.793, 0.8558], ["O", 0.3008, 0.4039, 0.2454], ["O", 0.4098, 0.4454, 0.3956], ["Hf", 0.3578, 0.7727, 0.4858], ["O", 0.6256, 0.2669, 0.7899], ["O", 0.6619, 0.4028, 0.5688], ["Ge", 0.4704, 0.4438, 0.6838], ["Ge", 0.9819, 0.6478, 0.7498], ["O", 0.3437, 0.9512, 0.4527], ["Hf", 0.3153, 0.3768, 0.3211], ["O", 0.7744, 0.4426, 0.3409], ["O", 0.8402, 0.6522, 0.5859], ["O", 0.7013, 0.0458, 0.8116], ["O", 0.264, 0.8777, 0.6629], ["Hf", 0.2622, 0.7242, 0.6105], ["O", 0.9907, 0.8468, 0.6637], ["O", 0.3006, 0.2855, 0.8043], ["Ge", 0.3109, 0.8523, 0.7273], ["O", 0.7072, 0.8658, 0.741], ["O", 0.5046, 0.3786, 0.3155], ["O", 0.6913, 0.7427, 0.5476], ["O", 0.2528, 0.9334, 0.3466], ["O", 0.487, 0.3321, 0.6437], ["O", 0.7938, 0.0083, 0.4434], ["Hf", 0.6899, 0.9001, 0.5109], ["O", 0.1555, 0.7329, 0.7564], ["Ge", 0.0495, 0.2295, 0.6236], ["O", 0.2094, 0.1338, 0.4762], ["Ge", 0.8483, 0.7535, 0.3564], ["Hf", 0.3156, 0.5724, 0.7212], ["Hf", 0.2547, 0.0078, 0.5162], ["O", 0.2226, 0.1043, 0.7083], ["Hf", 0.5208, 0.6737, 0.3909], ["O", 0.7144, 0.9656, 0.5876], ["O", 0.0398, 0.239, 0.6926], ["O", 0.7028, 0.3244, 0.44], ["O", 0.1442, 0.6826, 0.465], ["O", 0.9647, 0.367, 0.4371], ["Hf", 0.5534, 0.1186, 0.4615], ["O", 0.0127, 0.4016, 0.8855], ["O", 0.4437, 0.4482, 0.541], ["Ge", 0.7202, 0.0171, 0.3825], ["O", 0.0776, 0.8853, 0.5629], ["O", 0.4939, 0.6082, 0.6748], ["O", 0.9683, 0.5076, 0.2456], ["Hf", 0.5135, 0.9782, 0.827], ["Hf", 0.6763, 0.5668, 0.5275], ["O", 0.7545, 0.7999, 0.6507], ["Hf", 0.8872, 0.8592, 0.5895], ["O", 0.5818, 0.4628, 0.4614], ["O", 0.3055, 0.3858, 0.7088], ["Ge", 0.9932, 0.2713, 0.3904], ["O", 0.3355, 0.6851, 0.4094], ["O", 0.537, 0.9464, 0.4997], ["O", 0.4787, 0.1484, 0.2719], ["O", 0.5424, 0.4258, 0.8585], ["O", 0.7749, 0.3813, 0.8979], ["Hf", 0.9344, 0.5831, 0.3085], ["O", 0.5971, 0.0617, 0.3932], ["O", 0.7074, 0.0507, 0.6821], ["Hf", 0.0169, 0.698, 0.52], ["Hf", 0.1744, 0.0002, 0.6446], ["O", 0.7309, 0.1881, 0.5134], ["O", 0.5044, 0.0956, 0.8805], ["O", 0.1822, 0.4923, 0.7788], ["Ge", 0.459, 0.4263, 0.8014], ["O", 0.914, 0.4967, 0.7869], ["O", 0.0552, 0.6324, 0.5938], ["O", 0.0354, 0.0677, 0.6145], ["O", 0.9184, 0.9135, 0.3808], ["O", 0.853, 0.2725, 0.7492], ["O", 0.2384, 0.1827, 0.3243], ["O", 0.536, 0.7366, 0.4658], ["O", 0.9248, 0.2534, 0.595], ["O", 0.463, 0.2238, 0.4035], ["O", 0.0055, 0.2078, 0.8002], ["O", 0.9604, 0.6988, 0.3808], ["O", 0.8443, 0.6511, 0.4842], ["Ge", 0.2934, 0.4612, 0.5459], ["O", 0.6367, 0.8528, 0.3567], ["Hf", 0.1556, 0.8056, 0.404], ["O", 0.9007, 0.7282, 0.7742], ["Hf", 0.1535, 0.2062, 0.7483], ["O", 0.4206, 0.783, 0.726], ["Hf", 0.0063, 0.3801, 0.8066], ["Ge", 0.4981, 0.2471, 0.5842], ["O", 0.8847, 0.5571, 0.692], ["O", 0.8673, 0.7107, 0.2907], ["O", 0.7569, 0.3191, 0.6542], ["O", 0.4581, 0.8129, 0.6194], ["Hf", 0.7563, 0.3651, 0.7323], ["Hf", 0.3727, 0.3309, 0.4671], ["H", 0.9522, 0.44, 0.2196], ["H", 0.5428, 0.3698, 0.2824], ["H", 0.5041, 0.0908, 0.2538], ["H", 0.3305, 0.4895, 0.2286], ["H", 0.029, 0.344, 0.9085], ["H", 0.8663, 0.3946, 0.8983], ["H", 0.4549, 0.6331, 0.8227], ["H", 0.3646, 0.7497, 0.8806]]}, "structure_after_r2scan": {"lattice_angstrom": [[11.46, 0.0, 0.0], [-5.73, 9.924, 0.0], [0.0, 0.0, 25.094]], "sites_fractional": [["Mo", 0.2522, 0.7227, 0.0639], ["Se", 0.9196, 0.3892, 0.9991], ["Se", 0.9185, 0.3868, 0.1285], ["Mo", 0.4189, 0.0561, 0.0632], ["Se", 0.0858, 0.7224, 0.9975], ["Se", 0.0861, 0.7232, 0.1304], ["Mo", 0.2529, 0.2222, 0.0637], ["Se", 0.9192, 0.8889, 0.9975], ["Se", 0.9198, 0.8901, 0.13], ["Mo", 0.4202, 0.5562, 0.0639], ["Se", 0.0865, 0.2224, 0.9972], ["Se", 0.0861, 0.2215, 0.1301], ["Mo", 0.5858, 0.8889, 0.0635], ["Se", 0.2538, 0.5565, 0.9977], ["Se", 0.2532, 0.5563, 0.1301], ["Mo", 0.587, 0.3905, 0.0638], ["Se", 0.2525, 0.0559, 0.9971], ["Se", 0.2531, 0.056, 0.1301], ["Mo", 0.7528, 0.7226, 0.064], ["Se", 0.4195, 0.3895, 0.9975], ["Se", 0.4203, 0.389, 0.1298], ["Mo", 0.9191, 0.0561, 0.0634], ["Se", 0.5865, 0.7223, 0.9974], ["Se", 0.5863, 0.723, 0.1302], ["Mo", 0.7507, 0.2205, 0.0633], ["Se", 0.4184, 0.8886, 0.9973], ["Se", 0.4195, 0.8898, 0.1297], ["Mo", 0.9194, 0.557, 0.0642], ["Se", 0.5856, 0.2243, 0.9972], ["Se", 0.5854, 0.2224, 0.1297], ["Mo", 0.0864, 0.8894, 0.0637], ["Se", 0.7535, 0.5569, 0.9975], ["Se", 0.7529, 0.5564, 0.1306], ["Mo", 0.0876, 0.3888, 0.0639], ["Se", 0.752, 0.0552, 0.9968], ["Se", 0.7521, 0.055, 0.1298], ["Hf", 0.9814, 0.9993, 0.4517], ["O", 0.4249, 0.5544, 0.7974], ["O", 0.5279, 0.117, 0.6012], ["O", 0.6591, 0.6205, 0.3793], ["O", 0.05, 0.1778, 0.4185], ["O", 0.3675, 0.9647, 0.7737], ["O", 0.8788, 0.9434, 0.5195], ["O", 0.4331, 0.1851, 0.5119], ["O", 0.2504, 0.8241, 0.5454], ["O", 0.8878, 0.4598, 0.5293], ["O", 0.9444, 0.9996, 0.7485], ["O", 0.2907, 0.1039, 0.5905], ["O", 0.3545, 0.5818, 0.3262], ["O", 0.2865, 0.6095, 0.5478], ["O", 0.8353, 0.1471, 0.3519], ["Hf", 0.7028, 0.1244, 0.6106], ["O", 0.1155, 0.3858, 0.3532], ["O", 0.2255, 0.386, 0.4831], ["Ge", 0.814, 0.3298, 0.4832], ["O", 0.0659, 0.8677, 0.4634], ["Hf", 0.838, 0.8162, 0.7239], ["O", 0.1063, 0.6305, 0.3435], ["Hf", 0.7985, 0.0603, 0.7553], ["O", 0.1891, 0.5688, 0.6667], ["Ge", 0.2104, 0.5672, 0.3581], ["Hf", 0.5842, 0.8235, 0.6683], ["Hf", 0.8407, 0.4827, 0.611], ["O", 0.5405, 0.4308, 0.7452], ["O", 0.1863, 0.3447, 0.6009], ["Hf", 0.3458, 0.1105, 0.3364], ["Hf", 0.6044, 0.4052, 0.3902], ["Hf", 0.6049, 0.2717, 0.8628], ["O", 0.4097, 0.763, 0.8554], ["O", 0.2799, 0.386, 0.2453], ["O", 0.3914, 0.4312, 0.3959], ["Hf", 0.3369, 0.7588, 0.4874], ["O", 0.5986, 0.2442, 0.7873], ["O", 0.6413, 0.3881, 0.5703], ["Ge", 0.4485, 0.4287, 0.6871], ["Ge", 0.9599, 0.6313, 0.7504], ["O", 0.3239, 0.9373, 0.4545], ["Hf", 0.2958, 0.3639, 0.321], ["O", 0.7555, 0.4337, 0.3433], ["O", 0.8215, 0.6397, 0.586], ["O", 0.6703, 0.0232, 0.8135], ["O", 0.2407, 0.8633, 0.6656], ["Hf", 0.2421, 0.7115, 0.6125], ["O", 0.9696, 0.8347, 0.6656], ["O", 0.28, 0.2703, 0.8073], ["Ge", 0.2876, 0.8351, 0.7294], ["O", 0.6831, 0.8472, 0.743], ["O", 0.4836, 0.3632, 0.3163], ["O", 0.6684, 0.727, 0.5485], ["O", 0.2329, 0.9216, 0.3487], ["O", 0.47, 0.3205, 0.6464], ["O", 0.7731, 0.9953, 0.4453], ["Hf", 0.6687, 0.8856, 0.5124], ["O", 0.1334, 0.7083, 0.757], ["Ge", 0.0286, 0.2157, 0.6249], ["O", 0.1889, 0.1197, 0.4787], ["Ge", 0.8268, 0.7413, 0.3589], ["Hf", 0.2906, 0.5543, 0.7246], ["Hf", 0.2341, 0.9932, 0.5187], ["O", 0.1962, 0.0932, 0.711], ["Hf", 0.4987, 0.6596, 0.392], ["O", 0.6969, 0.9494, 0.5892], ["O", 0.018, 0.2243, 0.6938], ["O", 0.6798, 0.3097, 0.442], ["O", 0.1236, 0.669, 0.4668], ["O", 0.9426, 0.3541, 0.4383], ["Hf", 0.5322, 0.1031, 0.4635], ["O", 0.0439, 0.4175, 0.8867], ["O", 0.4226, 0.432, 0.5431], ["Ge", 0.7007, 0.0032, 0.384], ["O", 0.0571, 0.8728, 0.5649], ["O", 0.4706, 0.5928, 0.6776], ["O", 0.936, 0.5042, 0.2432], ["Hf", 0.4835, 0.9523, 0.8301], ["Hf", 0.655, 0.5521, 0.5289], ["O", 0.7323, 0.7823, 0.6527], ["Hf", 0.8653, 0.8461, 0.5915], ["O", 0.5597, 0.4482, 0.463], ["O", 0.2835, 0.3707, 0.711], ["Ge", 0.9729, 0.2582, 0.3923], ["O", 0.313, 0.6727, 0.4103], ["O", 0.5155, 0.9324, 0.5027], ["O", 0.4548, 0.1363, 0.2724], ["O", 0.5365, 0.403, 0.8592], ["O", 0.7905, 0.3334, 0.8814], ["Hf", 0.9126, 0.5736, 0.3095], ["O", 0.5774, 0.047, 0.3953], ["O", 0.6849, 0.0328, 0.6836], ["Hf", 0.9951, 0.6852, 0.5215], ["Hf", 0.1526, 0.9893, 0.6477], ["O", 0.7094, 0.173, 0.5149], ["O", 0.4897, 0.0809, 0.8817], ["O", 0.1413, 0.4527, 0.7749], ["Ge", 0.442, 0.4061, 0.8057], ["O", 0.8883, 0.4796, 0.7868], ["O", 0.0355, 0.6188, 0.595], ["O", 0.0149, 0.0543, 0.6159], ["O", 0.8966, 0.9012, 0.3835], ["O", 0.8254, 0.252, 0.7517], ["O", 0.2152, 0.1702, 0.3274], ["O", 0.5138, 0.7235, 0.4664], ["O", 0.9029, 0.2358, 0.5954], ["O", 0.4401, 0.2093, 0.4048], ["O", 0.9745, 0.1879, 0.8042], ["O", 0.9427, 0.6904, 0.3824], ["O", 0.8225, 0.6362, 0.4849], ["Ge", 0.2742, 0.448, 0.5473], ["O", 0.6174, 0.8386, 0.3584], ["Hf", 0.1362, 0.792, 0.4059], ["O", 0.8855, 0.717, 0.7759], ["Hf", 0.1283, 0.1967, 0.7521], ["O", 0.3978, 0.7666, 0.7294], ["Hf", 0.9745, 0.36, 0.8126], ["Ge", 0.4774, 0.2335, 0.5862], ["O", 0.8609, 0.5436, 0.6925], ["O", 0.8444, 0.7007, 0.293], ["O", 0.7423, 0.3048, 0.6542], ["O", 0.4384, 0.8034, 0.6219], ["Hf", 0.7344, 0.3473, 0.732], ["Hf", 0.3513, 0.3159, 0.4675], ["H", 0.93, 0.4372, 0.2186], ["H", 0.5209, 0.3511, 0.2835], ["H", 0.4673, 0.0742, 0.2511], ["H", 0.3033, 0.4636, 0.2236], ["H", 0.109, 0.4076, 0.9065], ["H", 0.8767, 0.3688, 0.9009], ["H", 0.4394, 0.6189, 0.8259], ["H", 0.3415, 0.7094, 0.8812]]}, "definitions": "The barrier for holes is the channel's valence edge less the insulator's, and that for electrons is the insulator's conduction edge less the channel's. By our own rule, the glass's valence edge passes over one filled level for every 20 anions, which in oxides usually puts it 0.2 to 0.7 eV under the highest, and with nitrogen can put it further. Its conduction edge passes over up to as many empty levels that are spread over fewer than ten atoms.", "run_times": ["r²SCAN and HSE06 on the channel in our DFT code, 2 runs (3 to 12 atoms): 10 to 58 s each on 16 vCPUs (AMD EPYC).", "melt, quench and vibrations of the glass with PET-MAD, 6 runs (102 atoms): 838 to 933 s each on 4 vCPUs (Intel Xeon).", "r²SCAN relaxation of the glass in our DFT code, 6 runs (102 atoms): 213 to 309 s each on 16 vCPUs (AMD EPYC).", "levels of the glass in our DFT code, once with HSE06 and twice with dielectric-dependent PBE0, 6 runs (102 atoms): 456 to 827 s each on 16 vCPUs (AMD EPYC, Intel Xeon).", "melt and quench of the film with PET-MAD, 16 runs (132 atoms): 987 to 2,175 s each on 4 vCPUs (AMD EPYC, Intel Xeon).", "relaxation of the sheet on the film with PET-MAD and D3, 16 runs (168 atoms): 378 to 940 s each on 4 vCPUs (AMD EPYC, Intel Xeon).", "r²SCAN+rVV10 relaxation of the stack in our DFT code, 16 runs (168 atoms): 111 to 201 s each on 16 vCPUs (AMD EPYC)."]}